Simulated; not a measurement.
{"formula": "LaNb3O9", "space_group": "P2_1/m", "property": "band gap", "method": {"name": "HSE06, without phonons or spin–orbit coupling, but for the values that name the coupling", "program": "dft"}, "notes": ["HSE06's band edges were sought on its k-mesh, at points where the ground state's bands lie at or near their edges, and where its own levels pointed to a narrower gap. So a place that symmetry doesn't fix is usually taken from those bands, and is only rough.", "Coordinates of k are in the reciprocal axes of the conventional cell."], "structure": {"cell": {"a": 5.479, "b": 7.592, "c": 8.216, "beta": 91.99}, "sites": [["La", "2e", 0.033, 0.25, 0.4358], ["Nb", "2a", 0, 0, 0], ["Nb", "4f", 0.4774, 0.0079, 0.7014], ["O", "2e", 0.08, 0.25, 0.9868], ["O", "2e", 0.3599, 0.25, 0.6636], ["O", "2e", 0.4487, 0.25, 0.3105], ["O", "4f", 0.157, 0.5511, 0.7879], ["O", "4f", 0.2692, 0.5357, 0.4658], ["O", "4f", 0.3156, 0.5468, 0.1219]], "relaxed_in": "r²SCAN", "starting_structure": "a calculated one from the Alexandria database"}, "values": {"band_gap_eV": 4.03, "gap_type": "indirect", "valence_top_at": "near k = (0.13, 0.17, −0.17)", "conduction_bottom_at": "zone-boundary point k = (0, 0, 0.5)", "least_direct_gap_eV": 4.07, "least_direct_gap_at": "zone-boundary point k = (0, 0, 0.5)", "band_gap_with_spin_orbit_eV": 4.03}, "measured": ["Measured on LaNb3O9 (perovskite): band gap 3.22 eV."], "ground_state": {"method": "r²SCAN", "program": "dft", "energy_above_hull_meV_per_atom": 0, "band_gap_eV": 3.07, "magnetic_order": "none"}, "notes_on_the_results": {"notes": ["Spin–orbit coupling doesn't change the gap in r²SCAN on this structure, and so is taken not to change HSE06's."], "on_the_method": {"known_error": "In our tests on 35 oxides of early transition metals to which it gave over 4 eV, HSE06's gap was always wider than the measured one, mostly an edge of absorption, by 1.0 eV on average."}}, "run_times": {"this_property": ["HSE06 single point with band energies (26 atoms, 16 k-points, bands at 7 k-points): 39 s on 16 vCPUs (AMD EPYC).", "r²SCAN+SOC single point with band energies (26 atoms, 24 k-points, with a search for the band edges over many further k-points): 21 s on 16 vCPUs (AMD EPYC).", "Together these used 16 vCPU-minutes.", "Of these, the runs added for a study of the band edges with spin–orbit coupling (methods run: r²SCAN+SOC) used 5.6 vCPU-minutes.", "A calculation may also rest on runs that weren't added for it."]}}